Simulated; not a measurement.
{"fragment": "Cl", "formula": "Cl", "covered_by": "PF3*, 7 in the cell, or 4.4 a nm²", "face": "IrSi(011)", "about": "Part of a network of reactions for the thermal atomic layer deposition of IrSi on itself. The slab was cut from the crystal at rev-vdW-DF2's lattice (a = 5.556, b = 3.295, c = 6.265 Å), and is 7.4 Å thick, with its lowest 50% of atoms held and Si outermost. In rev-vdW-DF2 it had the lowest surface energy, by only 1 to 3%, of 38 endings of 9 low-index faces that aren't polar, each in its smallest cell, at chemical potentials midway between those of the film's equilibria with its two neighbouring solids. In rev-vdW-DF2's tests of this slab with Cl, CO and an adatom, a finer k-mesh than the energies' moved an energy of adsorption by up to 0.03 eV (1.6%), and more held layers by 0.07 eV (4.1%), where the percentages are of those energies' mean size.", "method": "Plane-wave PAW DFT in our DFT code. rev-vdW-DF2 made the structures and vibrations, from starts that learned potentials proposed, and r²SCAN+rVV10, optB88-vdW and RPBE are single points on those structures. optB88-vdW is close kin to rev-vdW-DF2, so their agreement shows little. RPBE has no dispersion, so it binds large fragments too weakly, to the slab and to each other. A star marks what is adsorbed. Energies are electronic, with no zero-point energy unless they say so. PET-MAD ran with D3 dispersion. The slab is Ir48Si48, with its lowest 48 atoms held, in a cell of 1.57 nm² by 22.5 Å, with a dipole correction. Its k-mesh is 2×2 shifted for structures and 2×2 shifted for energies, which are extrapolated from a Gaussian smearing of 0.2 eV. Each energy had a search for lower electronic states. rev-vdW-DF2's also tested for a magnet, and the other methods have spin only where it found one. In a bond or a structure the slab's atoms are marked (s) and the layer's (l), and z is from the slab's highest atom under the layer alone. Atoms count as bonded within 1.22 times the sum of their covalent radii plus 0.1 Å, and hollows of different stacking aren't told apart. Wavenumbers are with the slab held still, so by the reduced mass the stretch of a bond to one of its atoms is too low, by up to about half where that atom is much the lighter. The layer is held still too, so the stretch of a heavy atom's bond to one of its light atoms can be several times too low. The layer's copies are spectators, and whatever the equation names is added to them. Every structure has that same count, which stay whole on the slab but are arranged anew, and its energy is taken against the layer alone, as its own search arranged it, which needn't be the lowest way. What is added can squeeze the spectators into the rest of a small cell, which can cost more than on a wide face at this coverage. Only a metal atom that is added, bare or in a complex, may bond to spectators, and not if one of its ligands is their like. Any other bond to one counts as another species, and so as another step. Whether such a layer would form, or last at a process's temperature, isn't tested here.", "the_layer_alone_in_rev-vdW-DF2": {"copies_by_their_bonds": {"P to 1 Ir": 7}}, "known_errors": ["Against 9 binding energies of H, O and small molecules on Ru, Rh and Ir, derived from measurements, the mean absolute error was 0.33 eV (29% of the mean size) in rev-vdW-DF2, 0.49 (43%) in r²SCAN+rVV10, 0.33 (29%) in optB88-vdW and 0.29 (25%) in RPBE. In rev-vdW-DF2, all of them were too strong. RPBE's error is mostly that of NH₃ and two alkanes, which it binds too weakly or not at all. In rev-vdW-DF2, 7 differences between them of over 0.2 eV (0.61 on average) were 25% off, and 100% had the right sign. So rev-vdW-DF2 missed our pass mark (0.2 eV and 25%, with differences under 50% off and 85% right in sign). Trends between faces are barely tested. No measured case had a halogen, a precursor or a large ligand, or was on Mo or a compound.", "That check is of clean faces. Among spectators only two values were checked, water's binding among O on Ru and CO's barrier to burning among O on Rh (with 0.44 of a layer, against the measured 0.5), and the mean absolute error was 0.18 eV (20% of the mean size) in rev-vdW-DF2, 0.33 (37%) in r²SCAN+rVV10, 0.18 (21%) in optB88-vdW and 0.27 (30%) in RPBE. These are too few for a pass.", "A lower arrangement may exist. A fragment that is no step's reactant has seldom had such a start.", "Of 161 random states and tops on covered faces, a search twice as long from another seed found one lower by over 0.1 eV for 29 (18%), by 1.12 eV at most, and only a higher one for 25. It found one for 1 of the 2 that had none.", "In 14 random cases with no spin in the narrower cells, VASP's r²SCAN+rVV10 gave the saddles' heights over their two ends within 0.008 eV of this program's on average (1.0% of their mean size), and 0.04 eV at worst."], "search": "The learned potential PET-MAD relaxed 60 starts, and then 32 changes to the lowest. Some were set aside, as a spectator broke up (14 starts). Another learned potential relaxed the lowest again. DFT relaxed 3 of the proposed structures.", "reaction": "Cl(g) → Cl*", "its_energy_eV": {"covered": {"rev-vdW-DF2": -3.37, "r²SCAN+rVV10": -3.56, "optB88-vdW": -3.35, "RPBE": -2.69, "range": "0.87 eV, 27% of their mean size (0.21 eV without RPBE)", "signs": "agree"}, "clean": {"rev-vdW-DF2": -3.65, "r²SCAN+rVV10": -3.8, "optB88-vdW": -3.61, "RPBE": -3.3}}, "rise_from_the_clean_face_eV": {"rev-vdW-DF2": 0.28, "r²SCAN+rVV10": 0.24, "optB88-vdW": 0.25, "RPBE": 0.61, "range": "0.37 eV, 107% of their mean size (0.04 eV without RPBE)", "signs": "agree"}, "in_rev-vdW-DF2": {"bonded": "Cl to 1 Si", "bonded_on_the_clean_face": "Cl to 1 Si", "bonds_to_the_slab_Å": {"Cl1–Si(s)": [2.1]}, "bader_charge_e": -0.69, "work_function_eV": {"the_layer_alone": 5.32, "with_it": 5.4}, "to_the_nearest_spectators_Å": ["Cl1–F(l) 2.91", "Cl1–F(l) 3.15", "Cl1–F(l) 3.17"], "structure_Å": "Cl1 0.00 0.00 2.25; Si(s) -0.57 0.01 0.23; F(l) -2.84 -0.05 2.87; F(l) 2.03 -2.40 2.48; F(l) -1.92 2.46 2.83"}, "run_times": ["a search for a fragment's layers with the learned potential PET-MAD (144 atoms): 4,819 s on 16 vCPUs (AMD EPYC).", "anneals by molecular dynamics, and relaxations with a learned potential, and not DFT (124 atoms): 102 s on one shared H100.", "relaxations with a learned potential, and not DFT, 2 runs (124 to 125 atoms): 1 to 2 s each on one shared H100.", "rev-vdW-DF2 relaxation of a slab in our DFT code, 8 runs (124 to 125 atoms): 123 to 505 s each on 16 vCPUs (AMD EPYC, Intel Xeon).", "rev-vdW-DF2 single point on a slab in our DFT code, with a search for lower electronic states, 4 runs (124 to 125 atoms): 106 to 531 s each on 16 vCPUs (AMD EPYC, Intel Xeon).", "a search for a fragment's poses with the learned potential PET-MAD (97 atoms): 116 s on 16 vCPUs (Intel Xeon).", "a search for a fragment's poses among spectators with the learned potential PET-MAD (125 atoms): 520 s on 16 vCPUs (Intel Xeon).", "r²SCAN+rVV10 single point on a slab in our DFT code, with a search for lower electronic states, 2 runs (124 to 125 atoms): 340 to 358 s each on 16 vCPUs (Intel Xeon).", "optB88-vdW single point on a slab in our DFT code, with a search for lower electronic states, 2 runs (124 to 125 atoms): 37 to 47 s each on 16 vCPUs (AMD EPYC).", "RPBE single point on a slab in our DFT code, with a search for lower electronic states, 2 runs (124 to 125 atoms): 35 to 79 s each on 16 vCPUs (AMD EPYC, Intel Xeon).", "rev-vdW-DF2 force constants of an adsorbate by finite differences in our DFT code (125 atoms): 255 s on 16 vCPUs (Intel Xeon)."]}